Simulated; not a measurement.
{"material": "amorphous SiO₂/largely crystalline HfO₂ with an oxide layer of 50% Sr and 50% Ta", "family": "dipole layers between amorphous silica and largely crystalline hafnia", "design": {"dopant": "Ta", "codopant": "Sr", "share": 50}, "added_cations_1e14_per_cm2": {"Sr": 3.63, "Ta": 3.63}, "method": "Learned potentials made this structure. NEP89 quenched the two films, and PET-MAD relaxed them, and then, with every mass set to 25 u, melted the middle of the stack at 5000 K, held it at 3200 K for 4.5 ps, cooled it to 1400 K in 9 ps and then to 100 K, and relaxed it. r²SCAN at 500 eV (PAW, Γ point, dipole correction) then relaxed it for up to 12 steps, towards 0.12 eV/Å. Atoms tagged 0 stayed where the potentials put them, and those tagged 2 moved as one body. The undoped stacks' and crystalline oxides' values were calculated beforehand in the DFT code, with the same PAW files. A threshold shift is the vacuum step of a blank, which is the same stack with a layer of HfO₂, less this stack's.", "check_against_measurements": "This method missed its check: for six elements, differences between mean shifts were 0.32 V off, where 0.25 was allowed and predicting no change gives 0.44. That supports a large change's direction, and not its size. The other quantities are unchecked. Measured with Sr alone, in other stacks: the most negative of five caps of unknown dose (Kirsch et al., Applied Physics Letters, 2008), whose shifts were 0.25 to 0.6 V in size (Sivasubramani et al., VLSI Symposium 2007).", "limits": "There is no silicon channel, gate metal or fixed charge, and the layer was put at the interface by hand. The potentials have no explicit long-range electrostatics. PET-MAD's energies favour large dipoles more than r²SCAN's do, so it probably exaggerates differences between layers. The slab's free faces can set its gap. The melt's height is fixed by an assumed volume for each oxide, which the added thickness mostly repeats.", "note": "This is one small glass. Its step scatters from glass to glass by 0.6 to 1.2 V, depending on the layer, so only the mean of many is a prediction. A state's shares are as the DFT code divides it among the atoms, and another division would give other shares.", "zero_of_the_shifts": "The blank only adds HfO₂ to HfO₂, which should shift nothing, yet its vacuum step lies 0.26 ± 0.05 V from that of the stack with no layer, for an unknown cause. So the zero of these shifts is unsure by about that much, and those from the blank were mostly more negative than the measured ones.", "threshold_shift_of_all_cells_V": {"mean": -0.627, "standard_error": 0.074, "cells": 128, "mean_from_the_stack_with_no_layer": -0.362}, "r2SCAN": {"vacuum_step_hafnia_less_silica_eV": -1.562, "slab_gap_eV": 3.203, "highest_filled_state_shares": {"O": 0.95, "Si": 0.04, "Hf": 0.0, "Ta": 0.0, "Sr": 0.01}, "lowest_empty_state_shares": {"O": 0.34, "Si": 0.01, "Hf": 0.13, "Ta": 0.52, "Sr": 0.0}, "threshold_shift_V": 0.46, "largest_force_left_eV_per_angstrom": 0.116, "dopants": {"Sr": {"effective_coordination_number": 5.15, "oxygen_bond_angstrom": 2.514, "share_of_its_oxygens_on_Si": 0.62, "share_of_its_oxygens_on_Hf": 0.46}, "Ta": {"effective_coordination_number": 4.83, "oxygen_bond_angstrom": 1.934, "share_of_its_oxygens_on_Si": 0.26, "share_of_its_oxygens_on_Hf": 0.63}}, "Si_O_Si_bridges": 42, "oxygens_on_one_Si": 12, "O_O_bonds": 0}, "structure_from_the_learned_potentials": {"cell_angstrom": [10.5, 10.5, 29.0], "elements": "O Si O Si O O Si Si O Si O Si O O O O Si O O O O Si Si O O O Si O O O O O Si O O O O Si O O O O Si O O Si Si Si O O O Si O O Si O O O O O O Si Si O O O O O Si Si Si Si O O O O O Hf O Hf O Hf O O O O Hf O O O Hf O O O Hf Hf O O O O O Hf O O O Hf O O O O O Hf Hf Hf Hf Hf Hf O O Hf O O O O Hf Hf O Hf O O Hf O Hf O O O O Hf Hf Hf O O O O O Ta Sr O Sr O Ta Sr Sr O O O Ta O O O Ta O O O O O", "tags": "1100011110000011101010000110011010101000100101000000110010011111111111001212111211112212122112111112212212221221121221222122121222221111221212111111111111111111111111", "positions_angstrom": [[7.343, 8.541, 18.614], [6.302, 5.36, 12.465], [5.775, 4.204, 5.341], [0.482, 7.724, 5.985], [7.397, 4.171, 7.351], [2.906, 3.706, 9.725], [4.079, 3.102, 13.384], [3.309, 7.715, 11.063], [7.803, 4.906, 12.968], [7.151, 4.893, 5.904], [1.87, 5.605, 8.22], [2.647, 4.184, 8.23], [4.549, 8.046, 6.242], [10.038, 4.964, 7.216], [6.989, 2.714, 9.42], [6.493, 5.46, 10.818], [6.038, 6.688, 9.727], [0.224, 9.252, 5.44], [7.38, 7.608, 9.592], [6.677, 8.81, 7.355], [2.777, 3.324, 14.314], [1.114, 0.074, 5.893], [10.056, 5.0, 5.585], [2.691, 8.866, 8.146], [0.391, 0.531, 7.261], [3.563, 7.533, 12.663], [10.304, 9.053, 12.601], [0.072, 7.45, 7.56], [1.223, 1.496, 5.112], [10.185, 5.955, 9.734], [3.652, 0.801, 9.0], [8.544, 4.627, 5.08], [2.829, 10.024, 9.307], [0.797, 4.043, 5.104], [2.101, 4.636, 12.086], [3.434, 2.932, 5.396], [6.908, 10.134, 9.658], [5.918, 7.465, 6.874], [4.088, 4.281, 7.495], [10.306, 6.548, 5.102], [5.208, 9.28, 13.744], [8.363, 1.619, 7.446], [0.286, 5.98, 8.241], [9.95, 8.246, 11.202], [2.669, 10.062, 5.946], [9.273, 5.398, 13.482], [9.507, 0.617, 8.068], [7.537, 9.067, 8.701], [5.611, 6.534, 8.166], [2.092, 7.518, 5.933], [8.942, 9.605, 8.173], [4.738, 3.371, 6.298], [1.137, 2.319, 11.049], [9.782, 1.322, 9.561], [7.131, 2.637, 7.836], [1.788, 3.089, 7.358], [10.196, 4.351, 14.247], [5.706, 2.26, 7.069], [6.842, 6.506, 5.936], [6.037, 6.825, 13.092], [5.172, 4.326, 13.074], [0.466, 0.92, 10.611], [4.812, 7.717, 13.683], [4.579, 6.996, 10.388], [1.819, 7.085, 10.799], [3.436, 9.258, 10.656], [3.647, 2.512, 11.925], [1.306, 10.31, 9.855], [2.39, 3.373, 11.212], [0.227, 6.846, 11.024], [1.808, 2.898, 5.72], [3.081, 8.616, 6.58], [9.18, 9.234, 16.629], [2.068, 9.171, 23.916], [1.925, 2.838, 19.606], [5.568, 9.169, 23.912], [6.559, 5.851, 17.965], [0.232, 6.493, 19.761], [8.82, 5.405, 20.025], [3.819, 2.771, 23.478], [2.047, 0.29, 20.3], [3.712, 1.655, 19.726], [6.781, 7.561, 15.87], [7.746, 1.049, 15.085], [3.821, 4.241, 22.087], [7.32, 4.24, 22.096], [9.182, 1.06, 16.596], [2.077, 6.728, 23.86], [1.656, 4.877, 16.187], [0.318, 4.244, 22.099], [7.317, 2.767, 23.482], [10.443, 0.498, 18.103], [7.645, 0.671, 18.034], [9.067, 6.727, 23.867], [5.417, 4.311, 18.844], [0.416, 1.538, 19.795], [5.895, 0.214, 20.134], [0.64, 8.187, 18.818], [9.506, 3.027, 16.718], [2.072, 3.92, 23.908], [7.322, 1.515, 21.896], [5.802, 9.966, 18.154], [3.826, 6.769, 21.901], [0.31, 1.518, 21.901], [0.446, 4.791, 18.52], [5.571, 5.358, 22.384], [0.316, 9.489, 22.102], [7.321, 6.767, 21.905], [5.698, 5.65, 20.307], [3.817, 9.489, 22.095], [9.066, 3.918, 23.916], [8.955, 4.261, 18.193], [0.966, 3.136, 15.226], [3.819, 8.02, 23.488], [5.092, 6.805, 16.875], [0.318, 8.023, 23.495], [9.068, 5.359, 22.391], [5.515, 2.742, 20.153], [5.569, 1.475, 23.848], [7.318, 8.019, 23.492], [3.817, 1.514, 21.896], [9.095, 0.236, 20.285], [7.32, 9.487, 22.097], [5.57, 6.725, 23.861], [9.344, 9.284, 18.849], [0.316, 2.771, 23.486], [9.255, 2.751, 19.588], [5.569, 0.103, 22.378], [0.32, 6.77, 21.91], [9.066, 9.17, 23.92], [2.066, 0.106, 22.384], [5.566, 3.917, 23.908], [7.351, 6.849, 19.769], [9.094, 7.847, 20.226], [4.9, 1.894, 14.141], [9.059, 6.338, 17.365], [2.066, 1.479, 23.852], [9.066, 0.107, 22.385], [7.35, 1.775, 19.79], [2.071, 5.36, 22.386], [7.129, 3.341, 18.335], [9.064, 1.476, 23.859], [9.017, 2.411, 12.33], [2.041, 5.92, 20.252], [3.917, 3.082, 18.222], [2.2, 4.11, 17.858], [2.998, 8.336, 19.801], [4.216, 7.076, 15.053], [5.468, 1.148, 10.457], [9.036, 9.45, 13.538], [5.967, 0.398, 14.421], [8.798, 3.765, 10.422], [1.911, 6.176, 13.954], [3.987, 0.247, 18.424], [9.147, 6.694, 14.466], [5.702, 10.363, 16.189], [8.584, 7.537, 16.049], [1.665, 2.527, 16.995], [10.274, 1.38, 14.797], [4.734, 8.202, 18.126], [8.862, 0.948, 13.351], [10.15, 5.854, 12.191], [10.43, 0.188, 12.024], [0.972, 8.32, 13.337], [7.013, 0.626, 12.791], [3.867, 5.431, 17.711]]}, "structure_after_r2SCAN": {"cell_angstrom": [10.5, 10.5, 29.0], "elements": "O Si O Si O O Si Si O Si O Si O O O O Si O O O O Si Si O O O Si O O O O O Si O O O O Si O O O O Si O O Si Si Si O O O Si O O Si O O O O O O Si Si O O O O O Si Si Si Si O O O O O Hf O Hf O Hf O O O O Hf O O O Hf O O O Hf Hf O O O O O Hf O O O Hf O O O O O Hf Hf Hf Hf Hf Hf O O Hf O O O O Hf Hf O Hf O O Hf O Hf O O O O Hf Hf Hf O O O O O Ta Sr O Sr O Ta Sr Sr O O O Ta O O O Ta O O O O O", "tags": "1100011110000011101010000110011010101000100101000000110010011111111111001212111211112212122112111112212212221221121221222122121222221111221212111111111111111111111111", "positions_angstrom": [[7.434, 9.138, 18.704], [6.4, 5.461, 12.46], [5.775, 4.204, 5.341], [0.482, 7.724, 5.985], [7.397, 4.171, 7.351], [2.883, 3.715, 9.728], [4.172, 3.221, 13.351], [3.376, 7.768, 11.055], [7.881, 4.952, 12.971], [7.151, 4.893, 5.904], [1.87, 5.605, 8.22], [2.647, 4.184, 8.23], [4.549, 8.046, 6.242], [10.038, 4.964, 7.216], [7.0, 2.72, 9.422], [6.563, 5.489, 10.806], [6.063, 6.694, 9.717], [0.224, 9.252, 5.44], [7.403, 7.615, 9.579], [6.677, 8.81, 7.355], [2.941, 3.411, 14.372], [1.114, 0.074, 5.893], [10.056, 5.0, 5.585], [2.691, 8.866, 8.146], [0.391, 0.531, 7.261], [3.698, 7.671, 12.646], [10.39, 9.073, 12.749], [0.072, 7.45, 7.56], [1.223, 1.496, 5.112], [10.206, 6.029, 9.738], [3.562, 0.854, 8.972], [8.544, 4.627, 5.08], [2.814, 10.033, 9.291], [0.797, 4.043, 5.104], [2.14, 4.61, 12.12], [3.434, 2.932, 5.396], [6.889, 10.137, 9.643], [5.918, 7.465, 6.874], [4.088, 4.281, 7.495], [10.306, 6.548, 5.102], [5.376, 9.455, 13.646], [8.363, 1.619, 7.446], [0.286, 5.98, 8.241], [9.974, 8.254, 11.376], [2.669, 10.062, 5.946], [9.355, 5.505, 13.484], [9.507, 0.617, 8.068], [7.537, 9.067, 8.701], [5.611, 6.534, 8.166], [2.092, 7.518, 5.933], [8.942, 9.605, 8.173], [4.738, 3.371, 6.298], [1.229, 2.236, 11.083], [9.811, 1.294, 9.578], [7.131, 2.637, 7.836], [1.788, 3.089, 7.358], [10.337, 4.551, 14.297], [5.706, 2.26, 7.069], [6.842, 6.506, 5.936], [6.174, 6.957, 13.026], [5.215, 4.482, 13.038], [0.492, 0.884, 10.63], [4.978, 7.89, 13.624], [4.603, 6.975, 10.384], [1.867, 7.143, 10.859], [3.526, 9.294, 10.598], [3.728, 2.572, 11.916], [1.301, 10.221, 9.915], [2.424, 3.36, 11.226], [0.268, 6.882, 11.047], [1.808, 2.898, 5.72], [3.081, 8.616, 6.58], [9.259, 9.752, 16.662], [2.202, 9.754, 23.872], [2.091, 3.437, 19.66], [5.702, 9.752, 23.868], [6.77, 6.39, 17.932], [0.373, 7.032, 19.708], [8.954, 5.958, 19.913], [3.953, 3.355, 23.434], [2.178, 0.866, 20.251], [3.868, 2.194, 19.699], [7.002, 8.063, 15.785], [7.882, 1.344, 15.044], [3.955, 4.824, 22.044], [7.454, 4.823, 22.052], [9.242, 1.518, 16.619], [2.211, 7.311, 23.817], [1.894, 5.198, 16.122], [0.452, 4.827, 22.056], [7.452, 3.35, 23.439], [10.539, 1.016, 18.092], [7.682, 1.243, 17.999], [9.202, 7.31, 23.824], [5.567, 4.862, 18.814], [0.555, 2.131, 19.727], [5.958, 0.814, 20.116], [0.781, 8.72, 18.771], [9.619, 3.485, 16.688], [2.206, 4.503, 23.864], [7.456, 2.098, 21.853], [5.91, 10.504, 18.145], [3.961, 7.353, 21.858], [0.445, 2.101, 21.858], [0.577, 5.363, 18.421], [5.705, 5.942, 22.34], [0.45, 10.073, 22.059], [7.455, 7.351, 21.862], [5.831, 6.219, 20.263], [3.951, 10.072, 22.052], [9.2, 4.502, 23.872], [9.077, 4.858, 18.056], [1.128, 3.399, 15.324], [3.954, 8.604, 23.445], [5.315, 7.329, 16.858], [0.452, 8.606, 23.452], [9.202, 5.943, 22.348], [5.667, 3.328, 20.13], [5.704, 2.059, 23.804], [7.452, 8.603, 23.448], [3.951, 2.098, 21.853], [9.214, 0.808, 20.239], [7.454, 10.07, 22.054], [5.704, 7.308, 23.818], [9.475, 9.802, 18.817], [0.451, 3.355, 23.442], [9.398, 3.33, 19.511], [5.703, 0.686, 22.335], [0.454, 7.353, 21.867], [9.2, 9.754, 23.876], [2.201, 0.69, 22.341], [5.7, 4.501, 23.865], [7.483, 7.406, 19.748], [9.249, 8.369, 20.194], [5.112, 2.045, 14.004], [9.236, 6.892, 17.09], [2.201, 2.063, 23.809], [9.201, 0.69, 22.342], [7.5, 2.362, 19.75], [2.205, 5.943, 22.342], [7.273, 3.904, 18.285], [9.198, 2.06, 23.815], [9.214, 2.568, 12.382], [2.182, 6.463, 20.19], [4.065, 3.609, 18.194], [2.356, 4.637, 17.883], [3.108, 8.929, 19.717], [4.43, 7.318, 15.031], [5.423, 1.152, 10.392], [9.26, 9.496, 13.871], [6.153, 0.56, 14.359], [8.777, 3.846, 10.428], [2.095, 6.278, 13.908], [4.102, 0.792, 18.368], [9.152, 6.871, 14.301], [5.829, 10.649, 16.131], [8.813, 8.103, 15.743], [1.729, 2.976, 17.168], [10.437, 1.656, 14.868], [4.884, 8.721, 18.096], [9.08, 1.129, 13.412], [10.227, 5.826, 12.149], [10.439, 0.187, 12.084], [1.133, 8.416, 13.417], [7.32, 0.64, 12.781], [4.042, 5.979, 17.698]]}, "run_times": ["melt and quench of 2 cells with the learned potential PET-MAD, 64 runs (166 atoms): 3,141 to 6,192 s each on 4 vCPUs (AMD EPYC).", "r²SCAN relaxation, 128 runs (166 atoms): 117 to 1,399 s each on 16 vCPUs (AMD EPYC, Intel Xeon).", "HSE06 single point, 4 runs (166 atoms): 472 to 750 s each on 16 vCPUs (AMD EPYC, Intel Xeon)."]}